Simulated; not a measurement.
{"formula": "C7H5ON", "space_group": "P-1", "property": "spin–orbit splittings at the band edges", "method": {"name": "r²SCAN with spin–orbit coupling", "program": "dft", "known_error": "In our tests on 11 semiconductors with no atom heavier than tellurium, r²SCAN's split-off energies were typically 5% under the measured ones (in Carrier and Wei, arXiv:cond-mat/0403409), while its gaps are usually too narrow, and its spin splittings have had only one test against measurement (Sakano et al., arXiv:1205.3005)."}, "notes": ["The bands, and so the gap, were made self-consistent with spin–orbit coupling, with no atom moved.", "The crystal has an inversion, which with time reversal keeps every level twofold, so no band's spins are split.", "Coordinates of k are in the reciprocal axes of the conventional cell.", "The remaining notes are on the crystal's structure and ground state.", "In a crystal of molecules, the gap in r²SCAN+rVV10 was typically 35 to 45% narrower than by G₀W₀ in our tests."], "values": {"r²SCAN_gap_without_the_coupling_eV": 3.26, "r²SCAN_gap_with_the_coupling_eV": 3.26, "valence_top_at": "near k = (0.52, 0.02, 0.46)", "conduction_bottom_at": "zone-boundary point k = (0.5, 0.5, 0)", "valence_spin_splitting_meV": 0, "valence_spin_splitting_coefficient_α_eV_Å": 0, "conduction_spin_splitting_meV": 0, "conduction_spin_splitting_coefficient_α_eV_Å": 0}, "structure": {"cell": {"a": 6.46, "b": 7.08, "c": 7.288, "alpha": 70.53, "beta": 74.62, "gamma": 67.33}, "sites": [["C", "2i", 0.1952, 0.2856, 0.1741], ["C", "2i", 0.1971, 0.1536, 0.3636], ["C", "2i", 0.2388, 0.4749, 0.1275], ["C", "2i", 0.2442, 0.2156, 0.5072], ["C", "2i", 0.2455, 0.0829, 0.7023], ["C", "2i", 0.2857, 0.5357, 0.2722], ["C", "2i", 0.2891, 0.4051, 0.4636], ["H", "2i", 0.1637, 0.2381, 0.0601], ["H", "2i", 0.1709, 0.0027, 0.3984], ["H", "2i", 0.2391, 0.5766, -0.0214], ["H", "2i", 0.3049, 0.8033, 0.0989], ["H", "2i", 0.3235, 0.4514, 0.5768], ["O", "2i", 0.3286, 0.7179, 0.2341], ["N", "2i", 0.2459, 0.9743, 0.861]], "relaxed_in": "r²SCAN+rVV10", "starting_structure": "a measured one from the Crystallography Open Database"}, "ground_state": {"method": "r²SCAN+rVV10", "program": "dft", "energy_above_hull_meV_per_atom": 260, "magnetic_order": "none"}, "notes_on_the_results": {"notes": ["Without the coupling, neither edge is a threefold level that lies clear of the other bands, so no split-off energy is given.", "The remaining notes are on the crystal's structure and ground state.", "Its volume ends 7% smaller than in the measured structure from which it began. The calculation leaves out thermal and zero-point expansion."]}, "run_times": {"this_property": ["r²SCAN single point (28 atoms, 36 k-points): 10 s on 4 vCPUs (Intel Xeon).", "r²SCAN single point (28 atoms, 150 k-points): 12 s on 16 vCPUs (AMD EPYC).", "r²SCAN single point with band energies, 3 runs (28 atoms, 36 k-points): from 7 s (bands at 75 k-points) to 10 s (bands at 155 k-points) on 16 vCPUs (AMD EPYC), summing to 24 s.", "r²SCAN+SOC single point with band energies (28 atoms, 36 k-points, with a search for the band edges over many further k-points): 8 s on 16 vCPUs (AMD EPYC).", "Together these used 12 vCPU-minutes."]}}